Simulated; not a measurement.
{"property": "capture of carriers at a defect's level", "host": "SiGe, ordered as zinc blende (the real alloy is random)", "formula": "SiGe", "space_group": "F-43m", "defect": "an interstitial F next to an interstitial O", "symbol": "F_i–O_i", "level": "(+1/0)", "series": ["Capture at the levels of F_i–O_i in SiGe, ordered as zinc blende (the real alloy is random)", "Capture at the (+1/0) level of F_i in SiGe, ordered as zinc blende (the real alloy is random), alone and with a neighbouring defect", "Capture at the (+1/0) level of O_i in SiGe, ordered as zinc blende (the real alloy is random), alone and with a neighbouring defect"], "method": "Every value is calculated by DFT, and not measured, in our plane-wave PAW DFT code. Each is under its method's name: the screened hybrid HSE06; DD-r²SCAN, which is r²SCAN with a share of 1/ε∞ = 0.081 of unscreened exact exchange; the middle-range hybrid HISS; or plain r²SCAN, whose gap is too narrow. The cell has 216 sites, on r²SCAN's lattice, with a shifted 2×2×2 k-mesh and smooth cutoffs centred on 510 eV (HSE06 and HISS) and 570 eV (DD-r²SCAN and r²SCAN). The defect's runs and the band edges take large frozen cores for Ge. Each charge's start came from a search of many sites, shapes and spins in r²SCAN and HSE06, on an earlier build. HSE06 relaxed those starts. To find two states that a downhill path joins, one charge's structure is then given the other charge and relaxed. Each method relaxed both states at those spins, and followed each along the line through the minima, with closed shells kept unpolarised. Lower electronic states were searched for at both minima's structures, and not at the other points. The points take a looser SCF tolerance than the default, which moved a test's energy by under 0.2 meV. Where the carrier leaves its orbital on the defect, the difference of the two curves is extended as a straight line. Levels have Kumagai and Oba's correction (Phys. Rev. B 89, 195205), and count from that method's own band edges. Cross-sections follow Alkauskas, Yan and Van de Walle (Phys. Rev. B 90, 075202), on each method's anharmonic curves. All take HSE06's electron–phonon coupling with the bands within 26 meV of the edge, uncorrected for the cell's charge, and a point charge's Sommerfeld factor at HSE06's harmonic mean mass. That analysis is by our own code. There is no spin–orbit coupling, dispersion term, vibrational entropy or narrowing of the gap by vibrations.", "lab_check": {"result": "This kind missed most of the marks that were set before it was compared with measurements. Only its levels passed. The figures are HSE06's, mostly for Si, Ge and GaN, and no gate oxide or silicon nitride was checked.", "levels": "Passed in HSE06 and DD-r²SCAN, and missed in the other two. 55 of 57 were found, and missed by 0.13 eV on average (10% of the gap), and by up to 0.67. DD-r²SCAN's missed by 0.13, HISS's by 0.18 and r²SCAN's by 0.28. Differences within a host missed by 0.14 eV, which is 90% of their mean size, though those over 0.2 eV had the right sign in 93% of pairs. The only three in oxides (Ga₂O₃ and ZnO) were all about 0.4 eV too shallow (34 to 71% of their depth). HSE06's gaps of GaN and AlN are 8% too narrow, and the other hybrids' 5 to 16% too wide. Oxides' gaps may be further off.", "relaxation_energies": "Missed. 20 were too large by 0.17 eV on average (53% of the measured mean), as an offset and not a factor, and the other hybrids' were larger still. In GaN about 0.07 eV of that comes from how the measured ones are defined. Changes within a host were good to 28%, and those over 0.1 eV had the right sign in 96% of pairs. Ten phonon energies were 37% too low, largely as they leave out the ions beyond the cell.", "light": "Missed. All 16 energies were too low, by 0.45 eV on average (17%; DD-r²SCAN's missed by 12% and HISS's by 11%) and by up to 1.3 in ZnO, though changes over 0.2 eV within a host all had the right sign. Ten widths in GaN were within 11% on average, but their order was unreliable.", "cross_sections": "Missed badly. 30 of 44 got a value. The 16 that release under three times their relaxation energy were off by a median factor of 10, and by up to 10⁵. The other 14 were off by a median factor of about 6,000, and by up to 10¹⁰ or more, nearly all too low, as were all 7 at attractive centres.", "barriers": "Missed. The cross-sections' own had a value for only 11, which missed by 0.02 eV on average, or as much as their size. Of the 16 classical barriers on the curves, 8 were under 0.1 eV, and the rest were 0.12 to 2.3 eV. So a high barrier or a small cross-section here doesn't show that the real capture is slow."}, "known_error": "A random sample, of 69 levels of 25 defects, was repeated in HSE06 in a cell about twice as large, at one k-point. In gaps over 2 eV the levels moved by 0.3% of the gap on average, the relaxation energies by 1.5% of their mean and the barriers by 5% of theirs. In narrower gaps those were 1.3%, 7% and 27%, the last mostly in a few cases. Cross-sections typically moved under twofold, but at worst by over 10⁵ (in Ge). By the later, fuller set of those repeats, about one in nine distances between the minima, and one in seven Huang–Rhys factors, moved by 10% or more. Searching 26 crossings in all coordinates changed their barriers by about 20% of their mean, and lowered 5 by over 0.1 eV. In a small cell, VASP's HSE06 repeated 172 sums of the two relaxation energies to 0.3% of their mean in the wider gaps, and to 0.5% in the narrower. In one more it ended in another electronic state, and was 55% higher. A barrier that rests on an extended curve is rough. Searching 61 defects again, with three times the random moves, found a lower state at 7 of their 183 stable charges (4%).", "definitions": "Q is the mass-weighted distance along the straight line from the higher charge's minimum (x = 0) to the lower's (x = 1). A charge's relaxation energy is its energy at the other's structure above its own minimum. Its phonon energy is from the cell's curvature along Q about that minimum, and its Huang–Rhys factor counts the phonons in its relaxation. A barrier on the curves is the least classical energy at which the two states meet, with the carrier at its band's edge. Tunnelling or a crossing off the line can make a real activation energy far lower, and a repulsive centre's field adds to it. Marcus's is (released − λ)²/4λ, for the mean relaxation energy λ, where the two are within twofold. A capture is inverted if it releases more than the final charge's relaxation energy. Light's energies are vertical ones, between the level and that band's edge. They're given where they lie in the gap and both charges keep the carrier on the defect, and don't show that it glows. A width is at half height, for a Gaussian. It takes one vibration along the line for all those in the cell, and so is narrower than they would give wherever soft and stiff ones both take part. A cross-section is for direct capture by many phonons alone, into one final structure, and is the coefficient over √(3kT/m), with the density-of-states mass. It leaves out capture through excited or hydrogen-like states, other vibrations, Auger capture and light, so a real one can be far larger. The carrier is taken to be in its band, though many oxides trap holes by themselves. A host's atom between the sites, with an empty site beside it, has sometimes just swung aside by about 1 Å, with its bonds whole. A small v is a vacancy.", "notes_with_values_in_HSE06_unless_they_name_another_method": ["Some of these results are doubtful; see the notes after them."], "band_gap_eV": {"HSE06": 1.09, "DD-r²SCAN": 1.1, "HISS": 1.35, "r²SCAN": 0.77}, "level_above_valence_band_eV": {"HSE06": 0.66, "DD-r²SCAN": 0.57, "HISS": 0.88, "r²SCAN": 0.37}, "distance_between_the_minima_u½Å": {"HSE06": 7.62, "DD-r²SCAN": 7.59, "HISS": 7.69, "r²SCAN": 7.62}, "longest_move_of_an_atom_Å": {"HSE06": 1.03, "DD-r²SCAN": 1.04, "HISS": 1.1, "r²SCAN": 1.03}, "states": [{"charge": 1, "net_spin_μB": 0, "structure_in_HSE06": "One F lies between the sites, with 1 Si at 1.66 Å and 1 Ge at 2.11 Å. One O lies between the sites, with 1 Si at 1.60 Å and 1 Ge at 1.83 Å. Those two atoms are 2.44 Å apart. Of the host's other atoms, these have drawn apart: Si–Ge from 2.40 to 3.37 Å.", "relaxation_is_a_rough_one_from_an_extended_curve_in": "DD-r²SCAN and r²SCAN", "relaxation_energy_eV": {"HSE06": 0.83, "DD-r²SCAN": 0.8, "HISS": 0.99, "r²SCAN": 0.88}, "phonon_energy_meV": {"HSE06": 31, "DD-r²SCAN": 32, "HISS": 35, "r²SCAN": 30}, "Huang_Rhys_factor": {"HSE06": 27.0, "DD-r²SCAN": 25.0, "HISS": 28.0, "r²SCAN": 29.0}}, {"charge": 0, "net_spin_μB": 1, "structure_in_HSE06": "One F lies between the sites, with 1 Si at 1.68 Å. One O lies between the sites, with 1 Si at 1.62 Å and 1 Ge at 1.85 Å. Those two atoms are 2.46 Å apart.", "relaxation_is_a_rough_one_from_an_extended_curve_in": "HSE06, HISS and r²SCAN", "relaxation_energy_eV": {"HSE06": 0.43, "DD-r²SCAN": 0.45, "HISS": 0.47, "r²SCAN": 0.44}, "phonon_energy_meV": {"HSE06": 47, "DD-r²SCAN": 48, "HISS": 52, "r²SCAN": 45}, "Huang_Rhys_factor": {"HSE06": 9.1, "DD-r²SCAN": 9.6, "HISS": 9.1, "r²SCAN": 9.6}}], "electron_capture": {"reaction": "F_i–O_i(+1) + e⁻ → F_i–O_i(0)", "centre": "attractive", "energy_released_eV": {"HSE06": 0.43, "DD-r²SCAN": 0.53, "HISS": 0.47, "r²SCAN": 0.4}, "barrier_rests_on_an_extended_curve_in": "HSE06, HISS and r²SCAN", "barrier_on_the_curves_eV": {"HSE06": 0.0, "DD-r²SCAN": "not found, as the level stops moving", "HISS": 0.0, "r²SCAN": "0.0 to 0.1, by where the extension begins"}, "Marcus's_barrier_eV": {"HSE06": 0.02, "DD-r²SCAN": 0.0}, "emitted_light_eV": {"DD-r²SCAN": 0.07}, "doubts_on_the_cross_section": "A value over 1.3e-13 cm² passes what s-wave scattering allows at 300 K, so it only shows that the capture is very fast.", "direct_multiphonon_cross_section_at_300_K_cm²": {"HSE06": 1.6e-12, "HISS": 2.6e-12}, "its_range_among_the_hybrids_in_decades": 0.2, "in_HSE06": {"coupling_eV_per_u½Å": 0.013, "coupling_taken_at": "F_i–O_i(0)", "Sommerfeld_factor_at_300_K": 6.7, "coefficient_at_300_K_cm³_per_s": 3.2e-05, "cross_section_cm²": {"150 K": 3e-12, "450 K": 1.1e-12}, "its_activation_energy_near_300_K_eV": -0.02}}, "hole_capture": {"reaction": "F_i–O_i(0) + h⁺ → F_i–O_i(+1)", "centre": "neutral", "energy_released_eV": {"HSE06": 0.66, "DD-r²SCAN": 0.57, "HISS": 0.88, "r²SCAN": 0.37}, "barrier_rests_on_an_extended_curve_in": "r²SCAN", "barrier_on_the_curves_eV": {"HSE06": 0.17, "DD-r²SCAN": 0.26, "HISS": 0.07, "r²SCAN": 0.44}, "Marcus's_barrier_eV": {"HSE06": 0.0, "DD-r²SCAN": 0.0}, "absorbed_light_that_frees_the_carrier_eV": {"DD-r²SCAN": 1.03}, "doubts_on_the_cross_section": "In HSE06, DD-r²SCAN and HISS the curves cross close to the minimum at which the coupling was taken, where a coupling that is linear in the move vanishes, so the cross-section may be off tenfold or more, mostly by being too small.", "direct_multiphonon_cross_section_at_300_K_cm²": {"HSE06": 5.6e-17, "DD-r²SCAN": 4.2e-18, "HISS": 3.7e-16, "r²SCAN": 4.3e-21}, "its_range_among_the_hybrids_in_decades": 1.9, "in_HSE06": {"coupling_eV_per_u½Å": 0.042, "coupling_taken_at": "F_i–O_i(0)", "Sommerfeld_factor_at_300_K": 1.0, "coefficient_at_300_K_cm³_per_s": 9.7e-10, "cross_section_cm²": {"150 K": 1.5e-19, "450 K": 3.5e-16}, "its_activation_energy_near_300_K_eV": 0.15}}, "agreement_between_methods": {"the_level_lies": {"in the gap's upper half": "HSE06, DD-r²SCAN and HISS", "in the gap's lower half": "r²SCAN"}, "the_lower_barrier_on_the_curves_is": {"the electron's": "HSE06 and HISS"}, "the_electron's_capture_is": {"inverted": "HSE06 and DD-r²SCAN", "not inverted": "HISS and r²SCAN"}, "the_hole's_capture_is": {"not inverted": "HSE06, DD-r²SCAN, HISS and r²SCAN"}, "range_of_λ_among_the_hybrids_as_percent_of_its_mean": 16}, "atoms_in_HSE06": {"orbital_that_takes_the_carrier": "By Löwdin's projections at x = 0.44 and one k-point, which can make like atoms differ, it has 29% on Ge2 (mostly p) and 17% on Ge1 (mostly p), and 11% on the half of the atoms that is furthest from the defect.", "bonds_and_near_distances_that_change_most_Å_from_+1_to_0": ["Ge2–O1 3.097 → 1.846", "Ge1–O1 1.826 → 2.623", "Ge2–F1 2.111 → 2.795", "Si4–Ge7 2.417 → 2.370", "Si5–Ge6 2.417 → 2.370", "Ge5–Si3 2.374 → 2.411"], "columns": "atom | place at x = 0, in Å from the defect's middle | move to x = 1, in Å | moments at x = 0 and 1, in μB", "nearest_atoms": ["F1 | 0.74 0.74 0.62 | 0.08 0.08 0.80 | 0.00 0.01", "O1 | -0.74 -0.74 -0.62 | 0.72 0.72 -0.12 | 0.00 0.05", "Si1 | -0.41 -0.41 0.91 | 0.12 0.12 -0.07 | 0.00 0.09", "Ge1 | -1.96 -1.96 -1.25 | 0.09 0.09 0.29 | 0.00 0.35", "Ge2 | 1.39 1.39 -1.28 | -0.18 -0.18 -0.04 | 0.00 0.02", "Si2 | 2.59 2.59 0.40 | -0.17 -0.17 -0.01 | 0.00 0.00", "Ge3 | -1.92 1.03 2.00 | -0.03 -0.02 -0.07 | 0.00 0.03", "Ge4 | 1.03 -1.92 2.00 | -0.02 -0.03 -0.07 | 0.00 0.03", "Si3 | -0.40 -3.27 -2.45 | 0.02 0.12 0.12 | 0.00 0.03", "Si4 | -0.43 2.43 -2.39 | 0.05 0.08 -0.09 | 0.00 0.00", "Si5 | 2.43 -0.43 -2.39 | 0.08 0.05 -0.09 | 0.00 0.00", "Ge5 | -1.80 -4.62 -3.81 | 0.03 0.08 0.09 | 0.00 0.02", "Ge6 | 3.80 1.02 -3.75 | 0.06 0.01 -0.07 | 0.00 0.00", "Ge7 | 1.02 3.80 -3.75 | 0.01 0.06 -0.07 | 0.00 0.00", "Ge8 | -4.54 -4.54 -0.96 | -0.03 -0.03 0.01 | 0.00 0.05"]}, "curves_in_HSE06": {"columns": "x | Q in u½Å | the cell's energy in eV above its own minimum, of F_i–O_i(+1) | of F_i–O_i(0). Brackets mark a point that the curve leaves out, as one charge's electrons are changing their state there or before it, and a dash one that wasn't obtained.", "points": ["-0.50 | -3.81 | 2.615 | (3.053)", "-0.38 | -2.92 | 1.422 | (1.868)", "-0.27 | -2.03 | 0.629 | (1.077)", "-0.16 | -1.22 | 0.206 | (0.649)", "0.00 | 0.00 | 0.000 | (0.420)", "0.11 | 0.85 | 0.073 | 0.462", "0.22 | 1.69 | 0.249 | 0.595", "0.33 | 2.54 | 0.466 | 0.754", "0.44 | 3.39 | 0.669 | 0.855", "0.56 | 4.23 | 0.817 | 0.812", "0.67 | 5.08 | 0.884 | 0.630", "0.78 | 5.92 | 0.870 | 0.372", "0.89 | 6.77 | 0.817 | 0.122", "1.00 | 7.62 | 0.830 | 0.000", "1.13 | 8.59 | (1.196) | 0.285", "1.18 | 8.98 | (1.555) | 0.632", "1.25 | 9.51 | (2.382) | 1.455", "1.31 | 9.99 | (3.589) | 2.671"]}, "host_crystal": {"primitive_cell_Å": ["2.7734 -2.7734 0.0000", "-2.7734 0.0000 -2.7734", "2.7734 2.7734 0.0000"], "supercell_matrix": [[3, 6, 3], [3, 0, 3], [3, 0, -3]], "nearest_image_Å": 16.6, "means_over_directions_in_HSE06": {"optical_permittivity": 12.37, "static_permittivity": 12.4}, "masses_of_one_band_and_valley_in_HSE06": {"electron": {"density_of_states": 0.33, "harmonic_mean": 0.26}, "hole": {"density_of_states": 0.46, "harmonic_mean": 0.16}}}, "notes_on_the_results": {"notes_with_values_in_HSE06_unless_they_name_another_method": ["F_i–O_i(0) is never the lowest charge (a negative U), by at least 0.23 eV: +1 and -1 are equal at 0.43 eV from the valence band's edge.", "When the lowest F_i–O_i(+1) was given an electron, it relaxed to a state 0.13 eV above the lowest F_i–O_i(0).", "In HSE06, DD-r²SCAN, HISS and r²SCAN a curve has a hump between the minima, so the straight line is a poor path, and its barriers, phonon energies and cross-sections may be far off.", "In DD-r²SCAN the level stops moving along the line before it reaches the conduction band. An excited state, which an extended curve may follow, or other motions could still take it there, so this doesn't show that electrons are captured slowly.", "In r²SCAN the curves leave out one or more points at or between the minima, from where the energy or slope breaks from their trend, so barriers beyond that are less sure."]}, "run_times": ["HSE06 relaxation and search for lower electronic states in our DFT code, 4 runs (218 atoms): 51 to 81 s each on one H100.", "HSE06 in our DFT code: both charges' relaxations, the points of both curves, and the searches for lower electronic states (218 atoms): 934 s on one H100.", "HSE06 relaxation of the perfect supercell, and band edges in the primitive cell, in our DFT code (216 atoms): 23 s on one H200.", "HSE06 electron–phonon couplings with the band edges in our DFT code (218 atoms): 636 s on one H100.", "DD-r²SCAN in our DFT code: both charges' relaxations, the points of both curves, and the searches for lower electronic states (218 atoms): 1,584 s on one H100.", "DD-r²SCAN relaxation of the perfect supercell, and band edges in the primitive cell, in our DFT code (216 atoms): 24 s on one H200.", "HISS in our DFT code: both charges' relaxations, the points of both curves, and the searches for lower electronic states (218 atoms): 990 s on one H100.", "HISS relaxation of the perfect supercell, and band edges in the primitive cell, in our DFT code (216 atoms): 33 s on one H100.", "r²SCAN in our DFT code: both charges' relaxations, the points of both curves, and the searches for lower electronic states (218 atoms): 8,315 s on 32 vCPUs (AMD EPYC 9755).", "r²SCAN relaxation of the perfect supercell, and band edges in the primitive cell, in our DFT code (216 atoms): 63 s on 32 vCPUs (AMD EPYC)."]}